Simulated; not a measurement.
{"formula": "Os", "space_group": "P6_3/mmc", "property": "relaxed structure and ground state", "method": {"name": "PBE+D3", "program": "dft", "in_general": "The crystal is relaxed with density functional theory in a plane-wave PAW code, using PBE+D3, with spin. That is PBE, a GGA functional, with the D3(BJ) correction for dispersion forces. DFT starts from a learned potential's guess (PET-MAD or PET-OMat) where that lies near the starting structure, and from the starting structure too where the guess goes far. A few collinear magnetic orders are tried wherever a moment survives, and the relaxation keeps the starting symmetry unless such an order lowers it. All this is at 0 K, for perfectly ordered crystals, without zero-point energy, spin–orbit coupling or a Hubbard U."}, "structure": {"cell": {"a": 2.737, "c": 4.321}, "sites": [["Os", "2c", "1/3", "2/3", 0.25]], "relaxed_in": "PBE+D3", "starting_structure": "a measured one from the Crystallography Open Database", "before_relaxation": {"space_group": "P6_3/mmc", "cell": {"a": 2.734, "c": 4.32}, "sites": [["Os", "2c", "1/3", "2/3", 0.25]]}}, "values": {"volume_Å3_per_atom": 14.01, "density_g_per_cm3": 22.54, "formation_energy_eV_per_atom": 0.0, "band_gap_eV": 0.0, "magnetic_order": "none"}, "measured": ["Measured at an unlisted temperature: a = 2.734 Å and c = 4.320 Å (Zapiski Vserossijskogo Mineralogicheskogo Obshchestva 127, 41, 1998; COD 9017843). The relaxed volume is 0.2% larger."], "notes_on_the_results": {"notes": ["Relaxed Os: space group P6_3/mmc, 2 atoms in the primitive cell, 14.01 Å³ per atom, 22.54 g/cm³", "Neighbours: Os has 12 Os (6 at 2.68 and 6 at 2.74 Å) [anticuboctahedron].", "Formation energy: 0.000 eV per atom, from hcp Os (space group P6_3/mmc).", "Magnetism: no moments. No lower state came from starting with parallel spins.", "Band gap (PBE+D3): none, so it is a metal. The density of states at the Fermi level, averaged over about 0.1 eV, is 0.61 per eV per atom."]}, "run_times": {"this_calculation": ["PBE+D3 single point, 3 runs (2 atoms): from 2 s (2,250 k-points, light settings) to 7 s (2,250 k-points, spin-polarised, light settings) on 4 vCPUs (Intel Xeon), summing to 12 s.", "PBE+D3 relaxation, 2 runs (2 atoms, 4 steps): 15 s (3,888 k-points) and 21 s (8,640 k-points) on 4 vCPUs (Intel Xeon).", "PBE+D3 single point with band energies (2 atoms, 1,764 k-points, bands at 502 k-points): 5 s on 4 vCPUs (Intel Xeon).", "s-dftd3, D3 dispersion energies at several volumes (2 atoms): 1 s on 4 vCPUs (AMD EPYC).", "Together these used 3.6 vCPU-minutes."]}}